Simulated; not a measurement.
{"series": "Mo(acac)2* (acac is acetylacetonate, C5H7O2), on the clean faces of conductors", "what_changes": "the face", "about": "These values are gathered from the members' own records, and the series may have further members that aren't given here. A pair of members is compared in the methods that have both. The methods disagree on it if two put it in opposite orders, each by more than any stated margin, and it's otherwise too close to tell if one is within that margin. Signs are counted likewise. A percentage is null where the mean size is within the margin. Agreement between methods doesn't show that they're right.", "quantities": [{"quantity": "the energy of Mo(solid) + 10 CH4(g) + 4 H2O(g) → Mo(acac)2* + 17 H2(g), in eV", "methods_and_checks": ["Plane-wave PAW DFT. rev-vdW-DF2 made the structures and vibrations, from starts that learned potentials proposed, and r²SCAN+rVV10, optB88-vdW and RPBE are single points on those structures. optB88-vdW is close kin to rev-vdW-DF2, so their agreement shows little, and RPBE has no dispersion, so it binds large fragments too weakly. A star marks what is adsorbed. Each fragment is alone in its cell on a clean face, where a film that grows is crowded and rough. Energies are electronic, with no zero-point energy unless they say so. Against 9 binding energies of H, O and small molecules on Ru, Rh and Ir, derived from measurements, the mean absolute error was 0.33 eV (29% of the mean size) in rev-vdW-DF2, 0.49 (43%) in r²SCAN+rVV10, 0.33 (29%) in optB88-vdW and 0.29 (25%) in RPBE. In rev-vdW-DF2, all of them were too strong. RPBE's error is mostly that of NH₃ and two alkanes, which it binds too weakly or not at all. In rev-vdW-DF2, 7 differences between them of over 0.2 eV (0.61 on average) were 25% off, and 100% had the right sign. So rev-vdW-DF2 missed our pass mark (0.2 eV and 25%, with differences under 50% off and 85% right in sign). Trends between faces are barely tested. No measured case had a halogen, a precursor or a large ligand, or was on Mo or a compound. In all 26 whole reactions that were checked against tabulated enthalpies (of metal halides, carbonyls and RuO₄), all four methods put the way from the gaseous precursor to the film too far uphill, by a mean 1.6 to 1.9 eV a molecule (47% to 57% of the mean size). Their spread doesn't show this error, and how it's shared among the steps is unknown."], "members": [{"member": "Mo(110)", "rev-vdW-DF2": 5.39, "r²SCAN+rVV10": 6.2, "optB88-vdW": 5.29, "RPBE": 11.01}, {"member": "Mo(111)", "rev-vdW-DF2": 5.04, "r²SCAN+rVV10": 5.78, "optB88-vdW": 4.8, "RPBE": 9.99}, {"member": "Mo(321)", "rev-vdW-DF2": 4.76, "r²SCAN+rVV10": 5.47, "optB88-vdW": 4.49, "RPBE": 9.93}], "agreement": {"margin": 0.05, "all methods but RPBE": {"on_each_member's_sign": {"agree": 3, "disagree": 0}, "on_each_pair's_order": {"agree": 3, "disagree": 0}}, "all methods": {"on_each_member's_sign": {"agree": 3, "disagree": 0}, "on_each_pair's_order": {"agree": 3, "disagree": 0}}, "r²SCAN+rVV10 against rev-vdW-DF2": {"on_each_member's_sign": {"agree": 3, "disagree": 0}, "on_each_pair's_order": {"agree": 3, "disagree": 0}, "mean_difference": 0.753, "mean_absolute_difference_as_percent_of_the_mean_size": 14.9, "mean_absolute_difference_in_changes_between_members_as_percent_of_their_mean_size": 15.9}, "optB88-vdW against rev-vdW-DF2": {"on_each_member's_sign": {"agree": 3, "disagree": 0}, "on_each_pair's_order": {"agree": 3, "disagree": 0}, "mean_difference": -0.203, "mean_absolute_difference_as_percent_of_the_mean_size": 4.0, "mean_absolute_difference_in_changes_between_members_as_percent_of_their_mean_size": 27.0}, "RPBE against rev-vdW-DF2": {"on_each_member's_sign": {"agree": 3, "disagree": 0}, "on_each_pair's_order": {"agree": 3, "disagree": 0}, "mean_difference": 5.25, "mean_absolute_difference_as_percent_of_the_mean_size": 103.6, "mean_absolute_difference_in_changes_between_members_as_percent_of_their_mean_size": 106.3}}}]}